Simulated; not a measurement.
{"formula": "Li2NpPuF8", "space_group": "I-4", "property": "orbital make-up of the electronic states", "method": {"name": "r²SCAN+U (U = 1 eV on Np and 1 eV on Pu), with Löwdin's projections of the states", "program": "dft", "known_error": "We haven't tested it with a U on an f shell, and without a U another choice of orbitals often changes a share by 10 to 60% of itself, and typically moves a centre by 0.1 eV, or by 0.3 for an early metal's d and 0.7 for a metal's p."}, "notes": ["The DFT code projects the states on free atoms' orbitals, made orthogonal by Löwdin's method, and our own script averages over energy, so counts and shares are approximate.", "A shell's centre is the mean energy of the middle 80% of its filled states, over all its element's atoms, and its marks are the means around their 10% and 90% points. Its count includes its share of the bonds, so a formally empty shell has one too.", "What a shell has below the lowest energy that is counted, as in the 2s bands of N, O and F, is left out, so its count can be short.", "Energies are from the valence-band top, and states are counted down to −12 eV. A shell may have gaps between its marks, so its centre is a mean and needn't be a level. Weight in a distant band can pull a mark far out, and the centre too.", "The U lowers the filled states of the shell that it acts on and raises the empty ones, so these figures depend on its size.", "In reality the 5f states of Np and Pu are much changed by spin–orbit coupling and by correlation, which are left out, so their figures are only a rough guide.", "The shares of the highest filled and the lowest empty state are means over any states that are degenerate with them. Those within 0.3 eV can differ, since a flatter band nearby can outweigh that state.", "The rest of the states lies in shells that aren't named, such as most elements' outer s, or in no orbital, as between the atoms. Most metals' empty p shells aren't projected on, so their neighbours' counts and shares take in part of that weight.", "The d shells of Np and Pu are wide enough to take in part of the neighbours' states, so their weight in the filled states can be too high.", "The remaining notes are on the crystal's structure and ground state.", "The ground state's moments on neptunium and plutonium are the spins alone, without the orbital moments that spin–orbit coupling brings. The real moments on neptunium and plutonium, and their order, may be quite different, or they may vanish.", "With spin–orbit coupling a gap in r²SCAN+U is usually too narrow, so it needn't be nearer the real one than the gap without.", "r²SCAN+U can choose the wrong magnetic order, or give one to a crystal that really has none."], "caution": "The crystal's structure or ground state is in some doubt; see the notes after the results.", "values": {"filled_shells": {"Np 6d": {"electrons_per_atom": 0.9, "centre_eV": -6.54, "lower_mark_eV": -7.1, "upper_mark_eV": -5.5}, "Np 5f": {"electrons_per_atom": 4.2, "centre_eV": -0.12, "lower_mark_eV": -2.2, "upper_mark_eV": 0.0}, "Pu 6d": {"electrons_per_atom": 0.9, "centre_eV": -6.55, "lower_mark_eV": -7.1, "upper_mark_eV": -5.6}, "Pu 5f": {"electrons_per_atom": 5.2, "centre_eV": -1.0, "lower_mark_eV": -3.2, "upper_mark_eV": -0.4}, "F 2p": {"electrons_per_atom": 5.6, "centre_eV": -5.81, "lower_mark_eV": -6.9, "upper_mark_eV": -5.0}}, "shares_within_0.3_eV_of_the_valence_band_top_percent": {"Np 5f": 96, "F 2p": 3}, "shares_within_0.3_eV_of_the_conduction_band_bottom_percent": {"Pu 5f": 94, "F 2p": 3, "Pu 6d": 1, "the rest": 1}, "shares_of_the_highest_filled_state_percent": {"Np 5f": 95, "F 2p": 4, "Np 6d": 1}, "shares_of_the_lowest_empty_state_percent": {"Pu 5f": 96, "F 2p": 2, "the rest": 1}, "other_spins_edge_below_the_valence_band_top_eV": 0.4, "other_spins_edge_above_the_conduction_band_bottom_eV": 1.46, "top_and_bottom_have_opposite_spins": true}, "structure": {"cell": {"a": 5.283, "c": 11.477}, "sites": [["Li", "2a", 0, 0, 0], ["Li", "2c", 0, 0.5, 0.25], ["Np", "2b", 0, 0, 0.5], ["Pu", "2d", 0, 0.5, 0.75], ["F", "8g", 0.158, 0.2297, 0.3315], ["F", "8g", 0.1555, 0.7304, 0.9173]], "relaxed_in": "r²SCAN+U (U = 1 eV on Np and 1 eV on Pu)", "starting_structure": "a calculated one from the Alexandria database"}, "ground_state": {"method": "r²SCAN+U", "program": "dft", "energy_above_hull_meV_per_atom": 51, "magnetic_order": "ferrimagnetic"}, "notes_on_the_results": {"notes": ["The remaining notes are on the crystal's structure and ground state.", "An order of the f orbitals strains the crystal by up to 0.4% and shifts atoms by up to 0.03 Å, which is averaged out in the structure that is given.", "The electrons with a U may settle in several states, and this is the lowest that a search found in this cell."]}, "run_times": {"this_property": ["r²SCAN+U single point with density of states (12 atoms, 150 k-points, 1,440-point k-mesh for the density of states, spin-polarised): 2.6 min on 16 vCPUs (AMD EPYC)."]}}